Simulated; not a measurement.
{"material": "ScNi₂ on 4H-SiC(000-1)", "family": "contacts to silicon carbide", "design": {"semiconductor": "4H-SiC", "face": "(000-1)", "contact": "ScNi2"}, "name": "ScNi₂ on 4H-SiC(000-1)", "semiconductor": "4H-SiC", "semiconductor_face": "(000-1)", "contact": "ScNi2", "contact_structure": "relaxed from COD 1522484", "contact_space_group": "Fd-3m", "spin": "none, so any magnetic order is left out", "terminating_element": null, "segregated_element": null, "method": "Periodic cells of alternating semiconductor and contact, each with two interfaces and its own orientation of the contact, which takes the strain. The learned potential PET-MAD chose each cell's endings and arrangement. Our DFT code then relaxed all but the semiconductor's middle in r²SCAN (PAW, 480 eV). A barrier joins r²SCAN's Fermi level to the bulk's HSE06 band edges through the electrostatic potential in that middle, with spin–orbit coupling in the valence edge. It is the named face's, and the interface energy is the mean of that face's and the opposite one's. The interface energy is against the bulk semiconductor and the strained contact, whose strain energy is the learned potential's, at the chemical potentials given, which are in the middle of any range that is left free, and against the pure element for any added atoms. That with no reservoir has each cell at the potentials that favour it least, of those that the two crystals allow. A relaxation has settled once its forces are under 0.12 eV/Å and the next step promises under 0.03 eV, or once they are under 0.35 eV/Å and two steps have gained under 0.03 eV.", "check_against_measurements": {"summary": "This method failed its comparison with measurements on such contacts. Against 8 published barriers of cleanly laid or reacted contacts on bare 6H-SiC, it was 0.39 eV off (root mean square), and 0.18 eV too high on average. Seven more, on oxygen-covered 3C-SiC, were 0.71 eV too low. Over all 15, the difference between two contacts was 0.51 eV off, which is worse than the 0.41 eV of predicting none, and had the right sign in only 12 of 23 pairs that differ by 0.2 eV or more. Most compounds, and interface energies, are unchecked. The calculated gaps are 0.11 to 0.14 eV under the measured ones in Hara's thesis (Kyoto University). So these values are this method's, and aren't known to be a real contact's.", "properties": {}}, "notes": ["on this polar face the barrier is rough, as the potential's slope in the semiconductor's middle is followed in a straight line to the face", "every interface is clean and at 0 K; the search lets the outer 3 to 4 Å of each crystal mix, which for a reactive metal can take up most or all of the contact, as that may be only 11 Å thick", "the search is short and can miss the lowest arrangement, and the barriers have no image lowering or band bending", "the k-mesh is shifted to leave out the zone's centre, so states at a band's very edge aren't sampled; a negative barrier means that the Fermi level lies in the band, and its size is rough", "VASP supplied the band edges' small steps from the k-mesh to the true extrema, and the spin–orbit shift", "the search could add or remove outer atoms, so the element that meets the contact needn't be the one that usually ends this face"], "electron_barrier_eV": 1.18, "hole_barrier_eV": 1.96, "hse06_band_gap_eV": 3.14, "interface_energy_J_per_m2": 1.07, "interface_energy_with_no_reservoir_J_per_m2": 1.43, "values_are": "means over the cells", "cells_without_a_result": 0, "barrier_standard_error_eV": 0.19, "barrier_standard_error_is": "from the 0.27 eV by which such a contact's cells usually scatter", "chemical_potentials_against_the_elements_eV": {"Si": -0.36, "C": -0.36, "Sc": -0.75, "Ni": -0.38}, "cells": [{"contact_face": "(111)", "contact_strains_percent": [-3.0, -3.0], "area_angstrom2": 57.4, "formula": "C63Ni39Sc22Si63", "electron_barrier_eV": 1.24, "hole_barrier_eV": 1.89, "interface_energy_J_per_m2": 1.14, "rough_electron_barrier_at_the_opposite_face_eV": 1.51, "k_mesh": [4, 4, 1], "largest_force_eV_per_angstrom": 0.053, "relaxation_settled": true, "thickest_mixed_layer_angstrom": 0.0, "contact_atoms": 61, "contact_atoms_over_3.6_angstrom_from_the_semiconductors": 45, "structure_from_the_learned_potential": {"lattice_angstrom": [[6.152, 5.327, 0.0], [-7.689, 2.664, 0.0], [-1.528, -0.9, 37.001]], "species": ["Ni", "Ni", "Ni", "Ni", "Ni", "Ni", "Ni", "Ni", "Ni", "Sc", "Sc", "Ni", "Sc", "Ni", "Ni", "Sc", "Sc", "Si", "Si", "Si", "Si", "Si", "Si", "Si", "C", "C", "C", "C", "C", "C", "C", "Si", "Si", "Si", "Si", "Si", "Si", "Si", "C", "C", "C", "C", "C", "C", "C", "Si", "Si", "Si", "Si", "Si", "Si", "Si", "C", "C", "C", "C", "C", "C", "C", "Si", "Si", "Si", "Si", "Si", "Si", "Si", "C", "C", "C", "C", "C", "C", "C", "Si", "Si", "Si", "Si", "Si", "Si", "Si", "C", "C", "C", "C", "C", "C", "C", "Si", "Si", "Si", "Si", "Si", "Si", "Si", "C", "C", "C", "C", "C", "C", "C", "Si", "Si", "Si", "Si", "Si", "Si", "Si", "C", "C", "C", "C", "C", "C", "C", "Si", "Si", "Si", "Si", "Si", "Si", "Si", "C", "C", "C", "C", "C", "C", "C", "Si", "Si", "Si", "Si", "Si", "Si", "Si", "C", "C", "C", "C", "C", "C", "C", "Sc", "Sc", "Sc", "Ni", "Ni", "Ni", "Sc", "Sc", "Ni", "Ni", "Ni", "Ni", "Ni", "Ni", "Ni", "Ni", "Ni", "Sc", "Sc", "Sc", "Ni", "Ni", "Ni", "Sc", "Sc", "Sc", "Ni", "Ni", "Ni", "Ni", "Ni", "Ni", "Ni", "Ni", "Ni", "Sc", "Sc", "Sc", "Ni", "Ni", "Ni", "Sc", "Sc", "Sc"], "cartesian_positions_angstrom": [[-7.199, 2.668, -14.813], [-4.872, 3.103, -14.82], [1.278, 2.236, -14.814], [-1.817, 5.787, -14.708], [-3.34, 1.347, -14.718], [2.031, 4.439, -14.712], [4.359, 4.881, -14.714], [-0.248, 4.007, -14.71], [-2.576, 3.538, -14.71], [-1.624, 1.242, -12.713], [3.414, 3.455, -12.71], [-1.783, 7.134, -12.717], [1.266, 5.971, -12.716], [-3.76, 2.88, -12.725], [0.901, 3.309, -12.712], [-1.556, 4.438, -12.564], [-6.156, 3.559, -12.567], [-1.575, 7.893, -10.483], [3.077, 5.332, -10.468], [-4.503, 2.685, -10.487], [1.468, 2.752, -10.481], [-1.531, 2.699, -10.317], [-3.049, 5.321, -10.316], [-0.026, 5.311, -10.319], [-6.149, 3.555, -9.926], [-1.534, 0.883, -9.817], [1.544, 6.225, -9.818], [3.067, 3.559, -9.817], [-1.538, 6.207, -9.668], [-3.061, 3.562, -9.673], [-0.006, 3.561, -9.661], [-6.152, 3.555, -7.959], [-1.537, 0.885, -7.894], [3.07, 3.559, -7.894], [1.543, 6.223, -7.895], [-1.535, 6.215, -7.816], [-3.073, 3.559, -7.819], [-0.004, 3.554, -7.812], [0.014, 7.122, -7.272], [-4.635, 4.447, -7.274], [0.007, 1.758, -7.271], [4.602, 4.444, -7.257], [-3.071, 1.77, -7.258], [1.544, 4.453, -7.256], [-1.539, 4.443, -7.2], [0.004, 1.766, -5.362], [1.542, 4.445, -5.354], [-4.625, 4.444, -5.363], [4.608, 4.444, -5.354], [-3.075, 1.773, -5.355], [-1.538, 4.442, -5.326], [0.008, 7.115, -5.362], [-6.151, 3.554, -4.722], [3.075, 3.553, -4.724], [-3.084, 3.552, -4.724], [-1.535, 6.226, -4.724], [-1.538, 0.89, -4.724], [0.004, 3.547, -4.724], [1.538, 6.218, -4.723], [-6.152, 3.552, -2.832], [3.076, 3.552, -2.832], [-3.076, 3.552, -2.832], [-1.538, 6.215, -2.832], [-1.538, 0.888, -2.832], [0.0, 3.552, -2.832], [1.538, 6.215, -2.832], [-4.614, 2.664, -2.209], [-3.076, 5.327, -2.209], [-1.538, 2.664, -2.209], [0.0, 5.327, -2.209], [0.0, 0.0, -2.209], [1.538, 2.664, -2.209], [3.076, 5.327, -2.209], [-4.614, 2.664, -0.315], [-3.076, 5.327, -0.315], [-1.538, 2.664, -0.315], [0.0, 5.327, -0.315], [0.0, 0.0, -0.315], [1.538, 2.664, -0.315], [3.076, 5.327, -0.315], [-6.152, 3.552, 0.315], [3.076, 3.552, 0.315], [-3.076, 3.552, 0.315], [-1.538, 6.215, 0.315], [-1.538, 0.888, 0.315], [0.0, 3.552, 0.315], [1.538, 6.215, 0.315], [-6.152, 3.552, 2.203], [3.076, 3.552, 2.203], [-3.076, 3.552, 2.203], [-1.538, 6.215, 2.203], [-1.538, 0.888, 2.203], [0.0, 3.552, 2.203], [1.538, 6.215, 2.203], [0.0, 1.776, 2.826], [1.538, 4.44, 2.826], [-4.614, 4.44, 2.826], [4.614, 4.44, 2.826], [-3.076, 1.776, 2.826], [-1.538, 4.44, 2.826], [0.0, 7.103, 2.826], [0.0, 1.776, 4.721], [1.538, 4.439, 4.721], [-4.612, 4.441, 4.718], [4.613, 4.439, 4.721], [-3.078, 1.775, 4.718], [-1.537, 4.437, 4.718], [0.0, 7.102, 4.721], [-6.148, 3.553, 5.352], [3.074, 3.551, 5.36], [-3.076, 3.551, 5.353], [-1.538, 6.21, 5.352], [-1.542, 0.889, 5.352], [0.001, 3.552, 5.36], [1.538, 6.213, 5.36], [-1.544, 0.888, 7.233], [-3.076, 3.549, 7.236], [-6.147, 3.553, 7.233], [-1.538, 6.206, 7.233], [1.54, 6.21, 7.244], [3.071, 3.548, 7.244], [0.0, 3.554, 7.244], [-0.001, -0.003, 7.822], [-4.608, 2.66, 7.864], [-1.541, 2.667, 7.865], [-3.08, 5.319, 7.866], [1.534, 2.662, 7.88], [3.076, 5.321, 7.88], [0.002, 5.327, 7.88], [-7.689, 2.661, 9.689], [-4.621, 2.634, 9.752], [-1.51, 2.666, 9.753], [-3.093, 5.344, 9.753], [1.483, 2.648, 9.777], [3.114, 5.282, 9.777], [0.019, 5.378, 9.778], [-6.184, 3.511, 10.396], [-1.488, 0.874, 10.395], [-1.553, 6.26, 10.397], [1.589, 6.201, 10.437], [-0.014, 3.597, 10.437], [3.041, 3.512, 10.438], [-3.075, 3.548, 10.461], [-1.62, 4.724, 12.026], [-4.817, 4.216, 12.024], [-2.78, 1.701, 12.025], [-0.252, 2.649, 12.233], [3.986, 3.776, 12.232], [0.89, 6.874, 12.238], [1.541, 4.432, 12.395], [-1.533, 7.988, 12.438], [0.817, 2.182, 14.24], [3.849, 4.932, 14.239], [-0.05, 6.184, 14.244], [-2.333, 5.826, 14.209], [-5.42, 3.046, 14.209], [-1.472, 1.763, 14.209], [-0.694, 3.953, 14.292], [3.071, 2.737, 14.292], [2.24, 6.607, 14.293], [-1.537, 7.986, 15.625], [1.539, 4.434, 15.647], [-3.074, 3.546, 15.311], [-1.053, 5.304, 16.245], [-5.611, 4.418, 16.244], [3.589, 6.239, 16.244], [-0.553, 2.671, 16.771], [1.055, 7.125, 16.771], [-3.58, 6.168, 16.771], [-1.283, 6.65, 18.225], [1.798, 3.098, 18.256], [-2.818, 2.218, 18.271], [0.253, 4.877, 18.258], [-4.354, 3.987, 18.273], [4.869, 5.769, 18.226], [-2.055, 4.432, 18.275], [-6.661, 3.545, 18.226], [2.565, 5.325, 18.259], [-0.503, 2.658, 19.728], [1.021, 7.09, 19.727], [-3.592, 6.218, 19.729], [-1.539, 7.986, 20.206], [1.539, 4.43, 20.281], [-3.075, 3.545, 20.278], [-1.048, 5.314, 20.991], [-5.621, 4.416, 20.991], [3.595, 6.232, 20.989]]}, "structure_relaxed_in_r2scan": {"lattice_angstrom": [[6.152, 5.327, 0.0], [-7.689, 2.664, 0.0], [-1.53, -0.92, 36.991]], "species": ["Ni", "Ni", "Ni", "Ni", "Ni", "Ni", "Ni", "Ni", "Ni", "Sc", "Sc", "Ni", "Sc", "Ni", "Ni", "Sc", "Sc", "Si", "Si", "Si", "Si", "Si", "Si", "Si", "C", "C", "C", "C", "C", "C", "C", "Si", "Si", "Si", "Si", "Si", "Si", "Si", "C", "C", "C", "C", "C", "C", "C", "Si", "Si", "Si", "Si", "Si", "Si", "Si", "C", "C", "C", "C", "C", "C", "C", "Si", "Si", "Si", "Si", "Si", "Si", "Si", "C", "C", "C", "C", "C", "C", "C", "Si", "Si", "Si", "Si", "Si", "Si", "Si", "C", "C", "C", "C", "C", "C", "C", "Si", "Si", "Si", "Si", "Si", "Si", "Si", "C", "C", "C", "C", "C", "C", "C", "Si", "Si", "Si", "Si", "Si", "Si", "Si", "C", "C", "C", "C", "C", "C", "C", "Si", "Si", "Si", "Si", "Si", "Si", "Si", "C", "C", "C", "C", "C", "C", "C", "Si", "Si", "Si", "Si", "Si", "Si", "Si", "C", "C", "C", "C", "C", "C", "C", "Sc", "Sc", "Sc", "Ni", "Ni", "Ni", "Sc", "Sc", "Ni", "Ni", "Ni", "Ni", "Ni", "Ni", "Ni", "Ni", "Ni", "Sc", "Sc", "Sc", "Ni", "Ni", "Ni", "Sc", "Sc", "Sc", "Ni", "Ni", "Ni", "Ni", "Ni", "Ni", "Ni", "Ni", "Ni", "Sc", "Sc", "Sc", "Ni", "Ni", "Ni", "Sc", "Sc", "Sc"], "cartesian_positions_angstrom": [[-7.194, 2.665, -14.774], [-4.856, 3.115, -14.768], [1.278, 2.245, -14.767], [-1.799, 5.8, -14.717], [-3.327, 1.361, -14.701], [2.026, 4.449, -14.705], [4.363, 4.874, -14.709], [-0.243, 3.998, -14.721], [-2.586, 3.552, -14.718], [-1.617, 1.232, -12.742], [3.409, 3.451, -12.748], [-1.779, 7.098, -12.674], [1.29, 5.982, -12.735], [-3.71, 2.916, -12.665], [0.879, 3.33, -12.67], [-1.532, 4.447, -12.598], [-6.149, 3.553, -12.523], [-1.578, 7.9, -10.459], [3.075, 5.328, -10.461], [-4.516, 2.677, -10.454], [1.476, 2.745, -10.456], [-1.546, 2.691, -10.356], [-3.057, 5.316, -10.356], [-0.017, 5.313, -10.354], [-6.153, 3.553, -9.9], [-1.536, 0.882, -9.804], [1.542, 6.222, -9.801], [3.067, 3.554, -9.802], [-1.539, 6.194, -9.68], [-3.062, 3.563, -9.672], [-0.021, 3.562, -9.676], [-6.153, 3.553, -7.944], [-1.54, 0.888, -7.892], [3.074, 3.554, -7.891], [1.539, 6.216, -7.891], [-1.536, 6.208, -7.826], [-3.073, 3.558, -7.822], [-0.01, 3.553, -7.824], [0.009, 7.116, -7.264], [-4.631, 4.444, -7.262], [0.004, 1.761, -7.262], [4.606, 4.444, -7.251], [-3.076, 1.769, -7.249], [1.542, 4.445, -7.25], [-1.539, 4.441, -7.196], [0.003, 1.767, -5.36], [1.542, 4.443, -5.353], [-4.624, 4.442, -5.36], [4.608, 4.443, -5.354], [-3.076, 1.771, -5.353], [-1.539, 4.441, -5.327], [0.005, 7.112, -5.36], [-6.152, 3.552, -4.72], [3.075, 3.551, -4.722], [-3.084, 3.55, -4.72], [-1.536, 6.223, -4.72], [-1.538, 0.889, -4.721], [0.004, 3.547, -4.721], [1.536, 6.217, -4.721], [-6.152, 3.552, -2.832], [3.076, 3.552, -2.832], [-3.076, 3.552, -2.832], [-1.538, 6.215, -2.832], [-1.538, 0.888, -2.832], [0.0, 3.552, -2.832], [1.538, 6.215, -2.832], [-4.614, 2.664, -2.209], [-3.076, 5.327, -2.209], [-1.538, 2.664, -2.209], [0.0, 5.327, -2.209], [0.0, 0.0, -2.209], [1.538, 2.664, -2.209], [3.076, 5.327, -2.209], [-4.614, 2.664, -0.315], [-3.076, 5.327, -0.315], [-1.538, 2.664, -0.315], [0.0, 5.327, -0.315], [0.0, 0.0, -0.315], [1.538, 2.664, -0.315], [3.076, 5.327, -0.315], [-6.152, 3.552, 0.315], [3.076, 3.552, 0.315], [-3.076, 3.552, 0.315], [-1.538, 6.215, 0.315], [-1.538, 0.888, 0.315], [0.0, 3.552, 0.315], [1.538, 6.215, 0.315], [-6.152, 3.552, 2.203], [3.076, 3.552, 2.203], [-3.076, 3.552, 2.203], [-1.538, 6.215, 2.203], [-1.538, 0.888, 2.203], [0.0, 3.552, 2.203], [1.538, 6.215, 2.203], [0.0, 1.776, 2.826], [1.538, 4.44, 2.826], [-4.614, 4.44, 2.826], [4.614, 4.44, 2.826], [-3.076, 1.776, 2.826], [-1.538, 4.44, 2.826], [0.0, 7.103, 2.826], [-0.0, 1.777, 4.72], [1.538, 4.44, 4.72], [-4.613, 4.44, 4.718], [4.613, 4.44, 4.72], [-3.077, 1.777, 4.718], [-1.538, 4.439, 4.718], [0.0, 7.104, 4.72], [-6.148, 3.555, 5.351], [3.075, 3.552, 5.356], [-3.076, 3.552, 5.353], [-1.538, 6.212, 5.35], [-1.542, 0.89, 5.351], [-0.0, 3.552, 5.356], [1.538, 6.216, 5.356], [-1.543, 0.891, 7.235], [-3.076, 3.552, 7.24], [-6.147, 3.555, 7.236], [-1.539, 6.211, 7.235], [1.541, 6.213, 7.244], [3.071, 3.55, 7.243], [0.0, 3.557, 7.244], [-0.0, 0.001, 7.82], [-4.607, 2.664, 7.868], [-1.541, 2.671, 7.868], [-3.081, 5.322, 7.867], [1.534, 2.667, 7.874], [3.075, 5.324, 7.873], [0.003, 5.33, 7.873], [-7.69, 2.665, 9.686], [-4.621, 2.635, 9.766], [-1.508, 2.675, 9.766], [-3.1, 5.35, 9.764], [1.488, 2.661, 9.777], [3.103, 5.288, 9.775], [0.021, 5.375, 9.776], [-6.191, 3.523, 10.38], [-1.492, 0.873, 10.38], [-1.549, 6.264, 10.377], [1.58, 6.206, 10.438], [-0.012, 3.597, 10.44], [3.045, 3.522, 10.437], [-3.076, 3.554, 10.475], [-1.61, 4.753, 12.033], [-4.853, 4.21, 12.042], [-2.763, 1.69, 12.033], [-0.256, 2.66, 12.23], [3.974, 3.765, 12.226], [0.904, 6.884, 12.234], [1.543, 4.44, 12.417], [-1.542, 7.983, 12.443], [0.82, 2.19, 14.232], [3.842, 4.928, 14.231], [-0.043, 6.178, 14.229], [-2.339, 5.832, 14.209], [-5.423, 3.043, 14.207], [-1.464, 1.762, 14.209], [-0.701, 3.946, 14.292], [3.081, 2.74, 14.302], [2.237, 6.613, 14.297], [-1.532, 7.979, 15.648], [1.538, 4.425, 15.678], [-3.074, 3.545, 15.359], [-1.039, 5.317, 16.23], [-5.63, 4.416, 16.234], [3.598, 6.216, 16.23], [-0.564, 2.667, 16.786], [1.067, 7.128, 16.791], [-3.572, 6.159, 16.794], [-1.273, 6.643, 18.238], [1.796, 3.093, 18.256], [-2.817, 2.209, 18.275], [0.257, 4.874, 18.258], [-4.353, 3.98, 18.272], [4.869, 5.757, 18.242], [-2.05, 4.43, 18.277], [-6.66, 3.543, 18.242], [2.571, 5.316, 18.263], [-0.509, 2.635, 19.73], [1.019, 7.086, 19.739], [-3.575, 6.207, 19.739], [-1.531, 7.973, 20.25], [1.537, 4.422, 20.289], [-3.076, 3.533, 20.267], [-1.03, 5.303, 20.976], [-5.625, 4.423, 20.964], [3.589, 6.207, 20.979]]}}, {"contact_face": "(111)", "contact_strains_percent": [-4.7, -4.7], "area_angstrom2": 73.7, "formula": "C72Ni62Sc30Si82", "electron_barrier_eV": 1.12, "hole_barrier_eV": 2.02, "interface_energy_J_per_m2": 0.99, "rough_electron_barrier_at_the_opposite_face_eV": 1.36, "k_mesh": [4, 4, 1], "largest_force_eV_per_angstrom": 0.061, "relaxation_settled": true, "thickest_mixed_layer_angstrom": 0.9, "contact_atoms": 92, "contact_atoms_over_3.6_angstrom_from_the_semiconductors": 65, "structure_from_the_learned_potential": {"lattice_angstrom": [[9.227, 0.0, 0.0], [4.614, 7.991, 0.0], [4.601, 2.633, 38.2]], "species": ["Ni", "Ni", "Ni", "Ni", "Ni", "Ni", "Ni", "Ni", "Ni", "Ni", "Ni", "Ni", "Sc", "Sc", "Sc", "Ni", "Si", "Sc", "Sc", "Sc", "Ni", "Ni", "Ni", "Si", "Si", "Si", "Si", "Si", "Si", "Si", "Si", "Si", "C", "C", "C", "C", "C", "C", "C", "C", "C", "Si", "Si", "Si", "Si", "Si", "Si", "Si", "Si", "Si", "C", "C", "C", "C", "C", "C", "C", "C", "C", "Si", "Si", "Si", "Si", "Si", "Si", "Si", "Si", "Si", "C", "C", "C", "C", "C", "C", "C", "C", "C", "Si", "Si", "Si", "Si", "Si", "Si", "Si", "Si", "Si", "C", "C", "C", "C", "C", "C", "C", "C", "C", "Si", "Si", "Si", "Si", "Si", "Si", "Si", "Si", "Si", "C", "C", "C", "C", "C", "C", "C", "C", "C", "Si", "Si", "Si", "Si", "Si", "Si", "Si", "Si", "Si", "C", "C", "C", "C", "C", "C", "C", "C", "C", "Si", "Si", "Si", "Si", "Si", "Si", "Si", "Si", "Si", "C", "C", "C", "C", "C", "C", "C", "C", "C", "Si", "Si", "Si", "Si", "Si", "Si", "Si", "Si", "Si", "C", "C", "C", "C", "C", "C", "C", "C", "C", "Si", "Si", "Si", "Si", "Si", "Si", "Si", "Si", "Si", "Ni", "Ni", "Ni", "Ni", "Ni", "Ni", "Ni", "Ni", "Ni", "Ni", "Sc", "Sc", "Sc", "Sc", "Ni", "Ni", "Ni", "Ni", "Sc", "Sc", "Sc", "Sc", "Ni", "Ni", "Ni", "Ni", "Ni", "Ni", "Ni", "Ni", "Ni", "Ni", "Ni", "Ni", "Sc", "Sc", "Sc", "Sc", "Ni", "Ni", "Ni", "Ni", "Sc", "Sc", "Sc", "Sc", "Ni", "Ni", "Ni", "Ni", "Ni", "Ni", "Ni", "Ni", "Ni", "Ni", "Ni", "Ni", "Sc", "Sc", "Sc", "Sc", "Ni", "Ni", "Ni", "Ni", "Sc", "Sc", "Sc", "Sc"], "cartesian_positions_angstrom": [[5.761, 4.7, -14.852], [3.482, 4.697, -14.851], [3.425, 0.668, -14.745], [5.813, 0.67, -14.743], [2.27, 2.651, -14.739], [6.974, 2.654, -14.741], [9.236, 6.697, -14.737], [8.062, 4.693, -14.718], [10.409, 4.693, -14.714], [8.075, 0.653, -14.678], [1.164, 0.653, -14.678], [4.62, 6.602, -14.408], [11.415, 6.662, -12.968], [7.053, 6.659, -12.967], [9.232, 2.956, -12.946], [9.233, 5.414, -12.764], [9.234, 0.175, -12.728], [6.169, 3.728, -12.553], [3.062, 3.731, -12.551], [4.62, 0.915, -12.514], [7.164, 1.343, -12.502], [2.074, 1.339, -12.497], [4.616, 6.054, -11.838], [9.229, 5.344, -10.55], [7.682, 2.566, -10.443], [1.549, 2.566, -10.442], [3.011, 0.055, -10.42], [6.218, 0.052, -10.417], [4.615, 2.717, -10.409], [12.281, 5.368, -10.331], [6.178, 5.367, -10.331], [4.615, 7.988, -10.283], [9.228, 3.525, -9.869], [4.614, 0.917, -9.832], [6.182, 3.559, -9.803], [3.048, 3.559, -9.802], [7.711, 6.253, -9.791], [10.745, 6.252, -9.789], [4.615, 6.208, -9.688], [7.712, 0.869, -9.662], [1.518, 0.87, -9.66], [9.228, 3.545, -7.932], [4.614, 0.897, -7.902], [7.698, 6.232, -7.889], [10.757, 6.231, -7.888], [6.164, 3.554, -7.889], [3.064, 3.554, -7.888], [7.698, 0.884, -7.809], [1.531, 0.885, -7.809], [4.614, 6.211, -7.816], [7.7, 4.446, -7.285], [10.754, 4.445, -7.284], [4.614, 4.424, -7.263], [9.227, 7.12, -7.263], [6.144, 1.783, -7.26], [3.083, 1.783, -7.26], [12.297, 7.094, -7.227], [6.157, 7.094, -7.226], [9.227, 1.793, -7.227], [6.147, 1.78, -5.355], [7.696, 4.442, -5.369], [9.228, 7.11, -5.358], [9.228, 1.786, -5.341], [10.76, 4.442, -5.368], [12.3, 7.099, -5.338], [3.081, 1.78, -5.355], [4.614, 4.433, -5.355], [6.156, 7.1, -5.338], [7.687, 0.89, -4.721], [9.228, 3.558, -4.722], [10.76, 6.214, -4.724], [1.541, 0.891, -4.721], [3.072, 3.555, -4.728], [4.614, 6.21, -4.719], [4.614, 0.891, -4.723], [6.156, 3.555, -4.729], [7.695, 6.214, -4.724], [7.69, 0.888, -2.832], [9.227, 3.552, -2.832], [10.765, 6.215, -2.832], [1.538, 0.888, -2.832], [3.076, 3.552, -2.832], [4.614, 6.215, -2.832], [4.614, 0.888, -2.832], [6.152, 3.552, -2.832], [7.69, 6.215, -2.832], [0.0, 0.0, -2.209], [1.538, 2.664, -2.209], [3.076, 5.327, -2.209], [3.076, 0.0, -2.209], [4.614, 2.664, -2.209], [6.152, 5.327, -2.209], [6.152, 0.0, -2.209], [7.69, 2.664, -2.209], [9.227, 5.327, -2.209], [0.0, 0.0, -0.315], [1.538, 2.664, -0.315], [3.076, 5.327, -0.315], [3.076, 0.0, -0.315], [4.614, 2.664, -0.315], [6.152, 5.327, -0.315], [6.152, 0.0, -0.315], [7.69, 2.664, -0.315], [9.227, 5.327, -0.315], [7.69, 0.888, 0.315], [9.227, 3.552, 0.315], [10.765, 6.215, 0.315], [1.538, 0.888, 0.315], [3.076, 3.552, 0.315], [4.614, 6.215, 0.315], [4.614, 0.888, 0.315], [6.152, 3.552, 0.315], [7.69, 6.215, 0.315], [7.69, 0.888, 2.203], [9.227, 3.552, 2.203], [10.765, 6.215, 2.203], [1.538, 0.888, 2.203], [3.076, 3.552, 2.203], [4.614, 6.215, 2.203], [4.614, 0.888, 2.203], [6.152, 3.552, 2.203], [7.69, 6.215, 2.203], [6.152, 1.776, 2.826], [7.69, 4.44, 2.826], [9.227, 7.103, 2.826], [9.227, 1.776, 2.826], [10.765, 4.44, 2.826], [12.303, 7.103, 2.826], [3.076, 1.776, 2.826], [4.614, 4.44, 2.826], [6.152, 7.103, 2.826], [6.149, 1.784, 4.706], [7.691, 4.441, 4.722], [9.227, 7.092, 4.721], [9.227, 1.784, 4.701], [10.764, 4.442, 4.722], [12.308, 7.091, 4.726], [3.078, 1.783, 4.706], [4.613, 4.444, 4.728], [6.148, 7.092, 4.726], [7.687, 0.89, 5.31], [9.228, 3.553, 5.365], [10.769, 6.209, 5.377], [1.54, 0.891, 5.31], [3.073, 3.561, 5.365], [4.614, 6.2, 5.409], [4.614, 0.882, 5.327], [6.154, 3.562, 5.365], [7.685, 6.209, 5.378], [1.55, 0.896, 7.165], [7.676, 0.896, 7.164], [4.613, 0.866, 7.191], [3.064, 3.571, 7.258], [6.164, 3.572, 7.257], [9.227, 3.553, 7.257], [7.683, 6.207, 7.277], [10.771, 6.207, 7.276], [4.613, 6.184, 7.337], [9.227, 0.022, 7.759], [4.614, 2.645, 7.784], [7.688, 2.649, 7.84], [1.538, 2.65, 7.84], [3.065, 0.008, 7.835], [6.16, 0.007, 7.834], [9.227, 5.328, 7.902], [12.276, 5.321, 8.003], [6.178, 5.322, 8.003], [9.226, 0.24, 9.564], [4.621, 2.478, 9.596], [1.668, 2.43, 9.714], [7.556, 2.427, 9.713], [2.901, 0.217, 9.711], [6.323, 0.218, 9.709], [9.227, 5.323, 9.797], [12.047, 5.335, 9.992], [6.408, 5.335, 9.994], [4.611, 0.891, 11.098], [12.664, 7.277, 11.105], [5.786, 7.274, 11.107], [8.012, 4.031, 11.156], [10.448, 4.036, 11.155], [5.816, 3.362, 11.152], [3.414, 3.354, 11.15], [9.226, 1.744, 11.173], [8.037, 6.649, 11.225], [10.413, 6.651, 11.227], [4.606, 5.279, 12.328], [2.323, 1.283, 12.405], [6.898, 1.284, 12.404], [9.225, 5.255, 13.064], [9.224, 0.009, 13.182], [9.223, 7.832, 13.249], [6.889, 3.947, 13.333], [2.332, 3.944, 13.334], [4.611, 2.621, 13.746], [9.224, 2.556, 13.834], [11.623, 6.646, 13.841], [6.824, 6.644, 13.841], [8.055, 4.605, 15.378], [5.766, 0.618, 15.25], [3.468, 4.62, 15.329], [1.153, 0.635, 15.284], [6.9, 2.616, 15.323], [9.225, 6.619, 15.378], [2.322, 2.615, 15.325], [4.61, 6.621, 15.287], [5.752, 4.622, 15.331], [3.453, 0.618, 15.252], [10.393, 4.605, 15.38], [8.067, 0.636, 15.286], [9.223, 2.612, 16.814], [11.534, 6.616, 16.811], [4.609, 2.608, 16.761], [6.912, 6.616, 16.811], [4.61, 5.286, 17.37], [2.314, 1.275, 17.35], [9.223, 5.281, 17.39], [6.904, 1.277, 17.349], [6.9, 3.94, 17.924], [9.223, 7.952, 17.912], [2.318, 3.94, 17.924], [4.609, 7.946, 17.916], [5.758, 5.942, 19.402], [3.456, 1.943, 19.42], [10.375, 5.944, 19.403], [8.066, 1.952, 19.398], [4.61, 3.938, 19.435], [6.911, 7.942, 19.396], [9.224, 3.952, 19.4], [11.536, 7.942, 19.395], [3.459, 5.942, 19.403], [1.152, 1.953, 19.4], [8.07, 5.944, 19.405], [5.762, 1.943, 19.422], [6.93, 3.969, 20.89], [9.222, 7.908, 20.863], [2.286, 3.969, 20.89], [4.608, 7.961, 20.906], [11.548, 6.608, 21.425], [9.222, 2.648, 21.433], [6.897, 6.607, 21.426], [4.608, 2.58, 21.497], [4.609, 5.281, 22.096], [2.323, 1.317, 22.088], [9.223, 5.276, 22.284], [6.893, 1.317, 22.087]]}, "structure_relaxed_in_r2scan": {"lattice_angstrom": [[9.227, 0.0, 0.0], [4.614, 7.991, 0.0], [4.594, 2.613, 38.241]], "species": ["Ni", "Ni", "Ni", "Ni", "Ni", "Ni", "Ni", "Ni", "Ni", "Ni", "Ni", "Ni", "Sc", "Sc", "Sc", "Ni", "Si", "Sc", "Sc", "Sc", "Ni", "Ni", "Ni", "Si", "Si", "Si", "Si", "Si", "Si", "Si", "Si", "Si", "C", "C", "C", "C", "C", "C", "C", "C", "C", "Si", "Si", "Si", "Si", "Si", "Si", "Si", "Si", "Si", "C", "C", "C", "C", "C", "C", "C", "C", "C", "Si", "Si", "Si", "Si", "Si", "Si", "Si", "Si", "Si", "C", "C", "C", "C", "C", "C", "C", "C", "C", "Si", "Si", "Si", "Si", "Si", "Si", "Si", "Si", "Si", "C", "C", "C", "C", "C", "C", "C", "C", "C", "Si", "Si", "Si", "Si", "Si", "Si", "Si", "Si", "Si", "C", "C", "C", "C", "C", "C", "C", "C", "C", "Si", "Si", "Si", "Si", "Si", "Si", "Si", "Si", "Si", "C", "C", "C", "C", "C", "C", "C", "C", "C", "Si", "Si", "Si", "Si", "Si", "Si", "Si", "Si", "Si", "C", "C", "C", "C", "C", "C", "C", "C", "C", "Si", "Si", "Si", "Si", "Si", "Si", "Si", "Si", "Si", "C", "C", "C", "C", "C", "C", "C", "C", "C", "Si", "Si", "Si", "Si", "Si", "Si", "Si", "Si", "Si", "Ni", "Ni", "Ni", "Ni", "Ni", "Ni", "Ni", "Ni", "Ni", "Ni", "Sc", "Sc", "Sc", "Sc", "Ni", "Ni", "Ni", "Ni", "Sc", "Sc", "Sc", "Sc", "Ni", "Ni", "Ni", "Ni", "Ni", "Ni", "Ni", "Ni", "Ni", "Ni", "Ni", "Ni", "Sc", "Sc", "Sc", "Sc", "Ni", "Ni", "Ni", "Ni", "Sc", "Sc", "Sc", "Sc", "Ni", "Ni", "Ni", "Ni", "Ni", "Ni", "Ni", "Ni", "Ni", "Ni", "Ni", "Ni", "Sc", "Sc", "Sc", "Sc", "Ni", "Ni", "Ni", "Ni", "Sc", "Sc", "Sc", "Sc"], "cartesian_positions_angstrom": [[5.765, 4.716, -14.873], [3.494, 4.713, -14.844], [3.434, 0.681, -14.754], [5.818, 0.685, -14.742], [2.28, 2.669, -14.753], [6.978, 2.67, -14.765], [9.242, 6.709, -14.742], [8.075, 4.71, -14.731], [10.408, 4.705, -14.726], [8.079, 0.668, -14.689], [1.172, 0.672, -14.69], [4.631, 6.618, -14.412], [11.439, 6.682, -13.005], [7.027, 6.677, -13.013], [9.228, 2.943, -12.982], [9.239, 5.439, -12.757], [9.235, 0.207, -12.75], [6.172, 3.728, -12.577], [3.054, 3.725, -12.566], [4.62, 0.884, -12.513], [7.161, 1.373, -12.522], [2.081, 1.363, -12.516], [4.611, 6.068, -11.84], [9.228, 5.339, -10.531], [7.679, 2.566, -10.446], [1.546, 2.568, -10.444], [3.012, 0.032, -10.429], [6.214, 0.029, -10.428], [4.614, 2.71, -10.42], [12.269, 5.357, -10.336], [6.183, 5.357, -10.338], [4.611, 7.974, -10.284], [9.226, 3.521, -9.852], [4.613, 0.904, -9.841], [6.179, 3.552, -9.8], [3.049, 3.551, -9.799], [7.711, 6.241, -9.767], [10.743, 6.24, -9.762], [4.613, 6.201, -9.687], [7.708, 0.859, -9.668], [1.516, 0.859, -9.67], [9.227, 3.537, -7.927], [4.614, 0.891, -7.914], [7.697, 6.225, -7.882], [10.758, 6.224, -7.879], [6.163, 3.55, -7.893], [3.064, 3.55, -7.892], [7.696, 0.878, -7.817], [1.53, 0.878, -7.818], [4.613, 6.21, -7.818], [7.699, 4.438, -7.273], [10.756, 4.438, -7.273], [4.614, 4.423, -7.258], [9.227, 7.117, -7.255], [6.146, 1.777, -7.258], [3.081, 1.777, -7.258], [12.298, 7.091, -7.217], [6.156, 7.091, -7.219], [9.227, 1.784, -7.221], [6.146, 1.777, -5.357], [7.694, 4.438, -5.365], [9.228, 7.109, -5.358], [9.228, 1.783, -5.341], [10.76, 4.437, -5.365], [12.3, 7.098, -5.336], [3.081, 1.778, -5.357], [4.615, 4.432, -5.356], [6.155, 7.097, -5.337], [7.687, 0.889, -4.718], [9.227, 3.555, -4.719], [10.761, 6.212, -4.721], [1.541, 0.888, -4.719], [3.074, 3.552, -4.726], [4.613, 6.209, -4.715], [4.613, 0.889, -4.72], [6.155, 3.551, -4.726], [7.694, 6.213, -4.721], [7.69, 0.888, -2.832], [9.227, 3.552, -2.832], [10.765, 6.215, -2.832], [1.538, 0.888, -2.832], [3.076, 3.552, -2.832], [4.614, 6.215, -2.832], [4.614, 0.888, -2.832], [6.152, 3.552, -2.832], [7.69, 6.215, -2.832], [0.0, 0.0, -2.209], [1.538, 2.664, -2.209], [3.076, 5.327, -2.209], [3.076, 0.0, -2.209], [4.614, 2.664, -2.209], [6.152, 5.327, -2.209], [6.152, 0.0, -2.209], [7.69, 2.664, -2.209], [9.227, 5.327, -2.209], [0.0, 0.0, -0.315], [1.538, 2.664, -0.315], [3.076, 5.327, -0.315], [3.076, 0.0, -0.315], [4.614, 2.664, -0.315], [6.152, 5.327, -0.315], [6.152, 0.0, -0.315], [7.69, 2.664, -0.315], [9.227, 5.327, -0.315], [7.69, 0.888, 0.315], [9.227, 3.552, 0.315], [10.765, 6.215, 0.315], [1.538, 0.888, 0.315], [3.076, 3.552, 0.315], [4.614, 6.215, 0.315], [4.614, 0.888, 0.315], [6.152, 3.552, 0.315], [7.69, 6.215, 0.315], [7.69, 0.888, 2.203], [9.227, 3.552, 2.203], [10.765, 6.215, 2.203], [1.538, 0.888, 2.203], [3.076, 3.552, 2.203], [4.614, 6.215, 2.203], [4.614, 0.888, 2.203], [6.152, 3.552, 2.203], [7.69, 6.215, 2.203], [6.152, 1.776, 2.826], [7.69, 4.44, 2.826], [9.227, 7.103, 2.826], [9.227, 1.776, 2.826], [10.765, 4.44, 2.826], [12.303, 7.103, 2.826], [3.076, 1.776, 2.826], [4.614, 4.44, 2.826], [6.152, 7.103, 2.826], [6.148, 1.785, 4.708], [7.69, 4.444, 4.724], [9.226, 7.093, 4.723], [9.226, 1.785, 4.704], [10.763, 4.443, 4.725], [12.306, 7.092, 4.728], [3.078, 1.784, 4.709], [4.613, 4.444, 4.73], [6.147, 7.092, 4.729], [7.685, 0.892, 5.304], [9.226, 3.555, 5.362], [10.767, 6.211, 5.375], [1.539, 0.892, 5.306], [3.072, 3.562, 5.363], [4.612, 6.202, 5.406], [4.613, 0.882, 5.323], [6.154, 3.563, 5.361], [7.685, 6.212, 5.376], [1.549, 0.901, 7.16], [7.676, 0.9, 7.157], [4.614, 0.869, 7.189], [3.062, 3.573, 7.261], [6.167, 3.575, 7.256], [9.227, 3.557, 7.262], [7.684, 6.212, 7.283], [10.772, 6.21, 7.28], [4.613, 6.192, 7.341], [9.225, 0.034, 7.755], [4.616, 2.648, 7.773], [7.687, 2.648, 7.837], [1.538, 2.648, 7.839], [3.064, 0.018, 7.828], [6.163, 0.014, 7.826], [9.228, 5.333, 7.904], [12.278, 5.324, 7.998], [6.176, 5.325, 7.998], [9.211, 0.28, 9.556], [4.632, 2.452, 9.579], [1.647, 2.433, 9.713], [7.565, 2.436, 9.711], [2.916, 0.222, 9.702], [6.322, 0.213, 9.701], [9.229, 5.315, 9.795], [12.046, 5.324, 9.97], [6.414, 5.325, 9.969], [4.615, 0.878, 11.087], [12.666, 7.283, 11.08], [5.795, 7.294, 11.066], [7.999, 4.042, 11.166], [10.464, 4.044, 11.164], [5.83, 3.312, 11.124], [3.404, 3.298, 11.115], [9.225, 1.742, 11.186], [8.018, 6.632, 11.193], [10.443, 6.627, 11.195], [4.616, 5.264, 12.228], [2.321, 1.266, 12.45], [6.904, 1.258, 12.45], [9.226, 5.269, 13.092], [9.232, 0.003, 13.175], [9.235, 7.837, 13.266], [6.888, 3.946, 13.351], [2.34, 3.943, 13.344], [4.613, 2.628, 13.71], [9.224, 2.558, 13.848], [11.666, 6.617, 13.852], [6.797, 6.622, 13.86], [8.059, 4.594, 15.406], [5.773, 0.605, 15.256], [3.476, 4.619, 15.342], [1.154, 0.637, 15.303], [6.893, 2.61, 15.331], [9.215, 6.618, 15.392], [2.327, 2.613, 15.326], [4.61, 6.627, 15.337], [5.754, 4.623, 15.348], [3.454, 0.616, 15.255], [10.397, 4.603, 15.398], [8.072, 0.639, 15.299], [9.228, 2.61, 16.85], [11.527, 6.62, 16.834], [4.614, 2.603, 16.756], [6.915, 6.619, 16.848], [4.613, 5.281, 17.397], [2.317, 1.277, 17.367], [9.227, 5.28, 17.407], [6.908, 1.277, 17.366], [6.893, 3.932, 17.945], [9.225, 7.967, 17.925], [2.336, 3.936, 17.932], [4.61, 7.946, 17.95], [5.763, 5.943, 19.441], [3.458, 1.944, 19.442], [10.379, 5.944, 19.417], [8.068, 1.954, 19.435], [4.611, 3.94, 19.465], [6.907, 7.946, 19.433], [9.227, 3.955, 19.42], [11.534, 7.945, 19.428], [3.46, 5.945, 19.43], [1.151, 1.953, 19.428], [8.071, 5.948, 19.418], [5.761, 1.944, 19.447], [6.939, 3.968, 20.909], [9.219, 7.899, 20.884], [2.28, 3.962, 20.898], [4.606, 7.959, 20.956], [11.553, 6.601, 21.454], [9.228, 2.644, 21.472], [6.904, 6.605, 21.467], [4.608, 2.578, 21.534], [4.609, 5.246, 22.113], [2.339, 1.323, 22.111], [9.225, 5.266, 22.327], [6.876, 1.322, 22.103]]}}], "notes_on_the_results": {"notes": ["the search could add or remove atoms at the chemical potentials given, as if from a reservoir, and the interface energy includes what that gained; had the two crystals been their only source, with pure elements left over, the same cells would give 1.43 J/m², or less if those elements reacted in turn"]}, "run_times": ["structure search with the learned potential PET-MAD, 2 runs (187 to 246 atoms): 823 to 1,295 s each on 16 vCPUs (AMD EPYC).", "r²SCAN relaxation in our DFT code, 2 runs (187 to 246 atoms): 169 to 914 s each on 16 vCPUs (AMD EPYC).", "r²SCAN single point in our DFT code (187 atoms): 2,120 s on 16 vCPUs (Intel Xeon).", "r²SCAN single point in our DFT code (246 atoms): 204 s on 60 vCPUs (Intel Xeon)."]}